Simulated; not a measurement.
{"formula": "Tl2CdFeCl6", "space_group": "P4mm", "property": "magnetic ground state among collinear orders", "method": {"name": "r²SCAN+U+rVV10 (U = 2.5 eV on Fe)", "program": "dft", "known_error": "On oxides and halides with a U in our tests, it told rightly whether a magnet has a net moment or is an antiferromagnet in 158 of 184, missed measured ordered moments by 0.3 μB on average, and gave an order to 10 of 11 that really have none. Its competing phases and elements may have used any of our builds. Put on one zero, their energies agreed within 0.13 meV per atom in nine of ten, but about one magnetic run in fifty ended in another state."}, "notes": ["The moments are spins alone, and a site's is that within a sphere whose radius is about 0.4 of its atom's shortest bond.", "The values with spin–orbit coupling rest on a further run, with no atom moved and the spins started along c. All the others leave it out.", "In our tests on five chlorides and bromides, the gap in r²SCAN with a U was up to 1.5 eV too narrow."], "caution": "Some of these results are doubtful; see the notes after them.", "structure": {"cell": {"a": 7.129, "c": 5.015}, "sites": [["Tl", "2c", 0.5, 0, 0], ["Cd", "1a", 0, 0, 0.4861], ["Fe", "1b", 0.5, 0.5, 0.4874], ["Cl", "1a", 0, 0, 0.9852], ["Cl", "1b", 0.5, 0.5, 0.9839], ["Cl", "4d", 0.2573, 0.2573, 0.4813]], "relaxed_in": "r²SCAN+U+rVV10 (U = 2.5 eV on Fe)", "starting_structure": "a calculated one from the Alexandria database"}, "values": {"magnetic_order": "antiferromagnetic", "kind_of_order_is_decided_in_this_method": true, "net_moment_μB_per_formula_unit": 0.0, "site_moments_μB": {"Fe": [3.58, -3.58]}, "with_spin_orbit": {"sizes_of_spin_moments_μB": {"Fe": 3.58}}, "without_it_on_the_same_k_points": {"sizes_of_spin_moments_μB": {"Fe": 3.58}}, "list_of_orders": [{"order": "the ground state's order (spins opposed in all of the Fe–Fe pairs at 5.02 Å and all at 7.13 Å)", "energy_meV_per_magnetic_atom": -32}, {"order": "spins opposed in all of the Fe–Fe pairs at 5.02 Å and half at 7.13 Å", "energy_meV_per_magnetic_atom": -30}, {"order": "spins opposed in all of the Fe–Fe pairs at 5.02 Å and none at 7.13 Å", "energy_meV_per_magnetic_atom": -29}, {"order": "spins opposed in none of the Fe–Fe pairs at 5.02 Å and all at 7.13 Å", "energy_meV_per_magnetic_atom": -4.1}, {"order": "parallel spins", "energy_meV_per_magnetic_atom": 0}]}, "ground_state": {"method": "r²SCAN+U+rVV10", "program": "dft", "energy_above_hull_meV_per_atom": 46}, "notes_on_the_results": {"notes": ["By their coarse meshes of k-points, the list's energies can be several meV off.", "The crystal's relaxation moved far from the starting structure.", "Spins are opposed in all of the Fe–Fe pairs at 5.01 Å and in all at 7.13 Å. The spins form alternating (111) layers, 3.6 Å apart. The pairs that Cl bridges at over 140° are Fe–Cl–Fe at 5.01 Å (180°), all opposed.", "This is the lowest state found from 11 collinear starts. The list's distances and energies, per Fe, are from rougher runs with fewer k-points, on the structure relaxed from parallel spins. With the two compared states relaxed and with the full k-points, this state lies 32 meV per Fe below parallel spins. The list leaves out further states, from −2.0 up.", "The electrons with a U may settle in several states, and this is the lowest that a search found in this cell."]}}